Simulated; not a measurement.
{"formula": "SbO(PO4)", "space_group": "Fddd", "property": "effective masses", "method": {"name": "r²SCAN without spin–orbit coupling or phonons, as the bare bands' conductivity masses, averaged over each edge's carriers at 300 K", "program": "The DFT code and BoltzTraP2 26.3.1", "known_error": "We have no test on bands as narrow as its holes', whose masses depend strongly on the functional, and whose real carriers often hop as small polarons, while in our tests the electrons' masses of 12 semiconductors were 8% off HSE06's."}, "notes": ["A carrier's mass is the harmonic mean over directions.", "The distance to the next band is the least at one k-point, among the states within 0.1 eV of the edge.", "The remaining notes are on the crystal's structure and ground state.", "The gap in r²SCAN is typically 20 to 30% too narrow, by our tests."], "caution": "The crystal's structure or ground state is in some doubt; see the notes after the results.", "values": {"electron_mass_mₑ": 0.49, "electron_masses_by_direction_mₑ": {"along b": 0.47, "along a": 0.49, "along c": 0.5}, "electron_density_of_states_mass_mₑ": 0.48, "effective_density_of_conduction_states_at_300_K_per_cm3": 8.3e+18, "conduction_bottom_at": "Γ", "distance_to_the_next_conduction_band_eV": 1.59, "hole_mass_mₑ": 5.3, "hole_masses_by_direction_mₑ": {"along a": 2.5, "along c": 8.7, "along b": 20}, "hole_density_of_states_mass_mₑ": 5.3, "effective_density_of_valence_states_at_300_K_per_cm3": 3.1e+20, "valence_top_at": "Γ", "distance_to_the_next_valence_band_eV": 0.0}, "structure": {"origin_choice": 2, "cell": {"a": 7.109, "b": 11.752, "c": 16.496}, "sites": [["Sb", "16c", 0, 0, 0], ["P", "16g", 0.125, 0.125, 0.4109], ["O", "16g", 0.125, 0.125, 0.0479], ["O", "32h", 0.0493, 0.3635, 0.0349], ["O", "32h", 0.1111, 0.0188, 0.3556]], "relaxed_in": "r²SCAN", "starting_structure": "a calculated one from the Materials Project"}, "ground_state": {"method": "r²SCAN", "program": "dft", "energy_above_hull_meV_per_atom": 45, "magnetic_order": "none"}, "notes_on_the_results": {"notes": ["The remaining notes are on the crystal's structure and ground state.", "The crystal's relaxation began in space group Fdd2 with 28 atoms in the primitive cell, and ended within 0.03 Å of the higher symmetry of space group Fddd.", "The crystal lies 45 meV per atom above another structure of this formula, a measured one (COD 1530584) in space group C2/c."]}, "run_times": {"this_property": ["r²SCAN single point with band energies, 5 runs (28 atoms, 32 k-points): from 7 s (bands at 40 k-points) to 96 s (bands at 320 k-points) on 16 vCPUs, summing to 2.7 min.", "BoltzTraP2, band interpolation and Boltzmann transport (28 atoms, 11 bands, 223 irreducible k-points): 6 s on 4 vCPUs (Intel Xeon).", "Together these used 44 vCPU-minutes."]}}